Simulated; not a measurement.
{"formula": "C18H19N", "space_group": "C2", "property": "spin–orbit splittings at the band edges", "method": {"name": "r²SCAN with spin–orbit coupling", "program": "dft", "known_error": "In our tests on 11 semiconductors with no atom heavier than tellurium, r²SCAN's split-off energies were typically 5% under the measured ones (in Carrier and Wei, arXiv:cond-mat/0403409), while its gaps are usually too narrow, and its spin splittings have had only one test against measurement (Sakano et al., arXiv:1205.3005)."}, "notes": ["The bands, and so the gap, were made self-consistent with spin–orbit coupling, with no atom moved.", "Coordinates of k are in the reciprocal axes of the conventional cell.", "The remaining notes are on the crystal's structure and ground state.", "In a crystal of molecules, the gap in r²SCAN+rVV10 was typically 35 to 45% narrower than by G₀W₀ in our tests."], "structure": {"cell": {"a": 17.41, "b": 6.177, "c": 12.384, "beta": 93.88}, "sites": [["C", "4c", 0.0031, -0.0082, 0.3189], ["C", "4c", 0.0652, 0.922, 0.1482], ["C", "4c", 0.0724, 0.0436, 0.2555], ["C", "4c", 0.0835, 0.4194, 0.3406], ["C", "4c", 0.0948, 0.2857, 0.239], ["C", "4c", 0.1202, 0.3095, 0.4398], ["C", "4c", 0.1216, 0.3979, 0.5427], ["C", "4c", 0.1309, 0.6393, 0.8756], ["C", "4c", 0.1327, 0.5726, 0.7685], ["C", "4c", 0.1543, 0.5, 0.9597], ["C", "4c", 0.1542, 0.1063, 0.4265], ["C", "4c", 0.155, 0.0205, 0.3139], ["C", "4c", 0.1561, 0.283, 0.6308], ["C", "4c", 0.1571, 0.3639, 0.7434], ["C", "4c", 0.18, 0.2118, 0.2423], ["C", "4c", 0.1804, 0.2938, 0.9354], ["C", "4c", 0.1817, 0.2263, 0.8288], ["C", "4c", 0.1864, 0.0032, 0.5184], ["H", "4c", 0.003, 0.8199, 0.3396], ["H", "4c", 0.0013, 0.083, 0.3941], ["H", "4c", 0.0157, 0.9833, 0.0982], ["H", "4c", 0.022, 0.4448, 0.3508], ["H", "4c", 0.05, 0.0262, 0.7302], ["H", "4c", 0.0555, 0.7494, 0.1615], ["H", "4c", 0.0695, 0.3653, 0.1661], ["H", "4c", 0.0955, 0.5551, 0.5541], ["H", "4c", 0.109, 0.5803, 0.3328], ["H", "4c", 0.1116, 0.8018, 0.8931], ["H", "4c", 0.116, 0.9387, 0.1019], ["H", "4c", 0.1166, 0.6873, 0.7049], ["H", "4c", 0.1532, 0.5523, 0.0431], ["H", "4c", 0.1849, 0.8655, 0.3097], ["H", "4c", 0.1979, 0.1566, 0.1646], ["H", "4c", 0.2002, 0.1844, 0.9997], ["H", "4c", 0.2015, 0.0655, 0.8098], ["H", "4c", 0.213, 0.8446, 0.5115], ["H", "4c", 0.2231, 0.3222, 0.2792], ["N", "4c", 0.1878, 0.0875, 0.6175]], "relaxed_in": "r²SCAN+rVV10", "starting_structure": "a measured one from the Crystallography Open Database"}, "values": {"r²SCAN_gap_without_the_coupling_eV": 3.45, "r²SCAN_gap_with_the_coupling_eV": 3.45, "valence_top_at": "zone-boundary point k = (1, 0, −0.5)", "conduction_bottom_at": "near k = (0, 0.33, 0.5)", "valence_spin_splitting_meV": 0, "valence_spin_splitting_coefficient_α_eV_Å": "under 0.05", "conduction_spin_splitting_meV": 0}, "ground_state": {"method": "r²SCAN+rVV10", "program": "dft", "energy_above_hull_meV_per_atom": 145, "magnetic_order": "none"}, "notes_on_the_results": {"notes": ["Without the coupling, neither edge is a threefold level that lies clear of the other bands, so no split-off energy is given.", "Spins at the valence edge: the band's two branches lie within 1 meV of each other. Near the zone-boundary point k = (1, 0, −0.5) they have no splitting that is linear in k, or one with a coefficient under 0.05 eV Å.", "Spins at the conduction edge: the band's two branches lie within 1 meV of each other. The edge is a valley away from the k-points at which time reversal makes them meet, so it has no linear coefficient.", "The remaining notes are on the crystal's structure and ground state.", "Its volume ends 6% smaller than in the measured structure from which it began. The calculation leaves out thermal and zero-point expansion."]}, "run_times": {"this_property": ["r²SCAN single point, 2 runs (76 atoms): 9 s (16 k-points) and 35 s (60 k-points) on 16 vCPUs.", "r²SCAN single point with band energies, 3 runs (76 atoms, 16 k-points): from 19 s (bands at 17 k-points) to 62 s (bands at 53 k-points) on 16 vCPUs (Intel Xeon), summing to 1.9 min.", "r²SCAN+SOC single point with band energies (76 atoms, 16 k-points, with a search for the band edges over many further k-points): 2.4 min on 16 vCPUs (Intel Xeon).", "Together these used 80 vCPU-minutes."]}}